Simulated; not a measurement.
{"formula": "RbSbH2Br8", "space_group": "P-1", "property": "Bader charges", "method": {"name": "r²SCAN+rVV10, with Bader's analysis of the density", "program": "our DFT code", "known_error": "In our tests on over 100 crystals, our DFT code's and VASP's mean charges of an element differed by 0.01 e in the median, and by about 0.3 e at most, in perchlorates, where our DFT code's match a calculation with all the electrons."}, "notes": ["Sites are numbered by element in the order of the structure's list, and are given only where an element's atoms differ by 0.05 e or more.", "A Bader charge is not an oxidation state: in a salt it's usually smaller, and in an alloy it also counts how the atoms share the space.", "Our own script averages the atoms' charges, and gives any maximum of the density on a bond between two like atoms of a non-metal or metalloid to those atoms.", "The values leave out spin–orbit coupling.", "The remaining notes are on the crystal's structure and ground state.", "The gap of a halide in r²SCAN+rVV10 is typically 25 to 35% too narrow, by our tests."], "caution": "The crystal's structure or ground state is in some doubt; see the notes after the results.", "structure": {"cell": {"a": 6.52, "b": 6.586, "c": 9.385, "alpha": 76.48, "beta": 79.02, "gamma": 77.83}, "sites": [["Rb", "1a", 0, 0, 0], ["Sb", "1b", 0, 0, 0.5], ["H", "2i", 0.4541, 0.7169, 0.2709], ["Br", "2i", 0.1641, 0.221, 0.2538], ["Br", "2i", 0.0904, 0.2516, 0.6418], ["Br", "2i", 0.3616, 0.7591, 0.5237], ["Br", "2i", 0.5156, 0.6945, 0.1177]], "relaxed_in": "r²SCAN+rVV10", "starting_structure": "a calculated one from the Alexandria database"}, "values": {"mean_charges_e": {"Rb": 0.88, "Sb": 1.85, "H": 0.21, "Br": -0.39}, "charges_of_unlike_sites_e": {"Br1": -0.48, "Br2": -0.45, "Br3": -0.4, "Br4": -0.25}, "mean_basin_volumes_Å3": {"Rb": 29.7, "Sb": 15.0, "H": 5.0, "Br": 37.9}}, "ground_state": {"method": "r²SCAN+rVV10", "program": "our DFT code", "energy_above_hull_meV_per_atom": 35, "magnetic_order": "none"}, "notes_on_the_results": {"notes": ["The basins leave out 6% of the cell, where the density is under 0.001 electrons per bohr³.", "The remaining notes are on the crystal's structure and ground state.", "The crystal's relaxation moved far from the starting structure."]}, "run_times": {"this_property": ["Our DFT code, r²SCAN+rVV10 single point with Bader charges (12 atoms, 120 k-points): 23 s on 16 vCPUs (Intel Xeon)."]}}